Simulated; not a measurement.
{"formula": "UGeMoO6", "space_group": "P4_2nm", "property": "refractive index and optical absorption", "method": {"name": "r²SCAN+U by independent particles, moved to HSE06's gap, without excitons, local fields, phonons or spin–orbit coupling", "program": "dft", "known_error": "We have no test on magnets, and in our tests on 54 other crystals with direct gaps over 1.2 eV, it missed the refractive index measured below the gap by 3% on average."}, "notes": ["In a magnet one shift for all transitions is crude, and those within an ion's own shell, which colour many such crystals, are missing. With uranium, spin–orbit coupling could lower the edge by anything from almost nothing to about 1.2 eV, and no value from this spectrum is corrected for that. If p, d or f levels of uranium form a band edge, spin–orbit coupling mixes them, which can brighten a weak or forbidden transition, though not one that parity forbids. r²SCAN+U misplaces the f levels of uranium, so the transitions from or to them are unreliable.", "Spin–orbit coupling, which is left out, splits a partly filled f shell, and may change the gap and this spectrum markedly.", "The onsets share the error of HSE06's gap. We have no test on such magnets, and in our tests on four magnetic dioxides of actinides HSE06 missed the measured gap by 0.3 eV on average.", "The remaining notes are on the crystal's structure and ground state.", "The ground state's moments on uranium are the spins alone, without the orbital moments that spin–orbit coupling brings. The real moments on uranium, and their order, may be quite different, or they may vanish.", "The gap in r²SCAN+U may be too narrow, but a U on Mo or W can also open a gap in a crystal that is really a metal.", "r²SCAN+U can choose the wrong magnetic order, or give one to a crystal that really has none."], "caution": "Some of these results are doubtful; see the notes after them.", "values": {"refractive_index_at_long_wavelengths": 2.27, "electronic_permittivity": 5.17, "refractive_index_at_589_nm": 2.43, "refractive_index_at_589_nm_by_polarisation": {"across c": 2.37, "along c": 2.55}, "birefringence_at_long_wavelengths": 0.156, "birefringence_at_589_nm": 0.18, "abbe_number": null, "onset_of_direct_absorption_at_1_per_μm_eV": 2.38, "onset_above_band_gap_eV": 0.49, "onset_of_direct_absorption_at_10_per_μm_eV": 2.79, "direct_absorption_at_589_nm_per_μm": 0, "efficiency_of_an_ideal_solar_cell_0.5_μm_thick_by_direct_absorption_percent": 11.2}, "structure": {"cell": {"a": 4.774, "c": 9.553}, "sites": [["U", "2a", 0, 0, 0], ["Ge", "2a", 0, 0, 0.3339], ["Mo", "2a", 0, 0, 0.6686], ["O", "4c", 0.1812, 0.1812, 0.487], ["O", "4c", 0.1876, 0.1876, 0.1849], ["O", "4c", 0.2142, 0.2142, 0.8338]], "relaxed_in": "r²SCAN+U (U = 1 eV on uranium and 2.7 eV on Mo)", "starting_structure": "a calculated one from the Alexandria database"}, "ground_state": {"method": "r²SCAN+U", "program": "dft", "energy_above_hull_meV_per_atom": 55, "magnetic_order": "ferromagnetic"}, "notes_on_the_results": {"notes": ["Every transition is moved up by 0.17 eV, which makes the least direct gap 2.24 eV, as in HSE06. The band gap in HSE06 is 1.89 eV, and without a phonon or the flip of a spin nothing is absorbed between the two.", "The transition across r²SCAN+U's least direct gap, at Γ, is forbidden or nearly so: its Kane energy 2|p|²/m is under 0.01 eV. The first transition at that point whose mean Kane energy is 1 eV or more lies 1.80 eV higher.", "The polarisations' onsets lie close together: their spread, from where one reaches 1 per μm to where all do, is 0.02 eV.", "Up to 9 eV, the mean ε₂, smoothed by 0.1 eV, has peaks of 2.4 at 3.2 eV and 5.7 at 7.1 eV.", "The mean index rises by 0.2230 from 656 to 486 nm, for an Abbe number of 6.4, which doesn't count, since the crystal absorbs at or near those wavelengths.", "Sunlight (AM1.5G) offers 17.3 mA/cm² above the band gap of 1.89 eV, of which a film 500 nm thick on a mirror, with no reflection at its front, absorbs 7.8 by direct transitions. With only the radiative loss of a perfect absorber with that gap, a film's efficiency would be 11.2%.", "HSE06 can hold up moments and open a false gap in a compound of a 4d or 5d metal that is really a metal, as many ruthenates and molybdates are."]}, "run_times": {"this_property": ["HSE06 single point with band energies, 2 runs (18 atoms, 75 k-points, bands at 7 k-points, spin-polarised): 4.6 to 6.1 min each on 16 vCPUs (Intel Xeon).", "PBEsol+U single point, 2 runs (18 atoms, 18 k-points, spin-polarised): 24 to 31 s each on 4 vCPUs (Intel Xeon).", "PBEsol+U search for the lowest filling of the orbitals (18 atoms, 18 k-points, spin-polarised, light settings): 92 s on 4 vCPUs (Intel Xeon).", "r²SCAN+U single point with independent-particle optics (18 atoms, 192 k-points, 84 empty bands, k·p interpolation between the k-points, spin-polarised): 43 min on 4 vCPUs (Intel Xeon).", "r²SCAN+U single point with independent-particle optics (18 atoms, 192 k-points, 1 k-point for the optics, 59 empty bands, spin-polarised): 48 s on 16 vCPUs (Intel Xeon).", "Together these used 6.1 vCPU-hours."]}}